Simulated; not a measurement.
{"formula": "C5H9N9O2S", "space_group": "P-1", "property": "band gap", "method": {"name": "HSE06, without phonons or spin–orbit coupling, but for the values that name the coupling", "program": "dft", "known_error": ""}, "notes": ["Coordinates of k are in the reciprocal axes of the conventional cell."], "structure": {"cell": {"a": 4.359, "b": 10.285, "c": 12.067, "alpha": 67.63, "beta": 84.34, "gamma": 90.44}, "sites": [["C", "2i", 0.0239, 0.2321, 0.2715], ["C", "2i", 0.0645, 0.7235, 0.629], ["C", "2i", 0.0686, 0.2111, 0.4837], ["C", "2i", 0.3439, 0.8306, 0.1143], ["C", "2i", 0.3517, 0.5676, 0.1109], ["H", "2i", 0.1199, 0.6959, 0.3899], ["H", "2i", 0.0936, 0.8166, 0.1232], ["H", "2i", 0.1012, 0.5581, 0.13], ["H", "2i", 0.3638, 0.0746, 0.3323], ["H", "2i", 0.415, 0.9014, 0.1559], ["H", "2i", 0.419, 0.6239, 0.0148], ["H", "2i", 0.4379, 0.8685, 0.0197], ["H", "2i", 0.4547, 0.4655, 0.1434], ["H", "2i", 0.4858, 0.5058, 0.5993], ["O", "2i", 0.3441, 0.5854, 0.56], ["O", "2i", 0.3251, 0.6057, 0.316], ["N", "2i", 0.0243, 0.2374, 0.5851], ["N", "2i", 0.0571, 0.2158, 0.0997], ["N", "2i", 0.0877, 0.7181, 0.8347], ["N", "2i", 0.2017, 0.155, 0.6645], ["N", "2i", 0.2315, 0.1374, 0.2685], ["N", "2i", 0.2589, 0.6246, 0.6524], ["N", "2i", 0.2492, 0.1286, 0.1607], ["N", "2i", 0.273, 0.112, 0.5011], ["N", "2i", 0.3497, 0.0804, 0.6127], ["S", "2i", 0.4959, 0.3344, 0.8111]], "relaxed_in": "r²SCAN+rVV10", "starting_structure": "a measured one from the Crystallography Open Database"}, "values": {"band_gap_eV": 3.69, "gap_type": "indirect", "valence_top_at": "zone-boundary point k = (0.5, −0.5, 0)", "conduction_bottom_at": "zone-boundary point k = (0, 0, 0.5)", "least_direct_gap_eV": 4.01, "least_direct_gap_at": "zone-boundary point k = (0, 0, 0.5)", "band_gap_with_spin_orbit_eV": 3.69}, "ground_state": {"method": "r²SCAN+rVV10", "program": "dft", "energy_above_hull_meV_per_atom": 359, "band_gap_eV": 2.59, "magnetic_order": "none"}, "notes_on_the_results": {"notes": ["Spin–orbit coupling doesn't change the gap in r²SCAN on this structure, and so is taken not to change HSE06's."]}, "run_times": {"this_property": ["HSE06 single point with band energies (52 atoms, 20 k-points, bands at 4 k-points): 40 s on 32 vCPUs (AMD EPYC).", "r²SCAN single point (52 atoms, 20 k-points): 25 s on 4 vCPUs (Intel Xeon Platinum 8488C).", "r²SCAN single point (52 atoms, 84 k-points): 17 s on 16 vCPUs (Intel Xeon).", "r²SCAN single point with band energies, 2 runs (52 atoms, 20 k-points): 9 s (bands at 52 k-points) and 54 s (bands at 107 k-points) on 16 vCPUs.", "r²SCAN+SOC single point with band energies (52 atoms, 20 k-points, with a search for the band edges over many further k-points): 2.0 min on 16 vCPUs (Intel Xeon).", "Together these used 76 vCPU-minutes.", "Of these, the runs added for a study of the band edges with spin–orbit coupling (methods run: r²SCAN, r²SCAN+SOC) used 55 vCPU-minutes.", "A calculation may also rest on runs that weren't added for it."]}}